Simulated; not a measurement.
{"formula": "ZrSe2", "space_group": "P2_1/m", "property": "effective masses", "method": {"name": "r²SCAN without spin–orbit coupling or phonons, as the bare bands' conductivity masses, averaged over each edge's carriers at 300 K", "program": "The DFT code and BoltzTraP2 26.3.1", "known_error": "In our tests against HSE06 with spin–orbit coupling, r²SCAN's mean masses were 8% off for the electrons of 12 semiconductors and 13% off for the holes of nine, which were mostly too light."}, "notes": ["A carrier's mass is the harmonic mean over directions.", "The distance to the next band is the least at one k-point, among the states within 0.1 eV of the edge.", "Coordinates of k are in the reciprocal axes of the conventional cell."], "structure": {"cell": {"a": 5.414, "b": 3.97, "c": 6.935, "beta": 107.93}, "sites": [["Zr", "2e", 0.1346, 0.25, 0.2737], ["Se", "2e", 0.7232, 0.25, 0.4308], ["Se", "2e", 0.7281, 0.25, 0.9352]], "relaxed_in": "r²SCAN", "starting_structure": "a calculated one from the Alexandria database"}, "values": {"electron_mass_mₑ": 0.43, "electron_masses_by_direction_mₑ": {"at 4° from c": 0.18, "along b": 1.4, "at 4° from the normal to the bc plane": 1.7}, "electron_density_of_states_mass_mₑ": 0.73, "effective_density_of_conduction_states_at_300_K_per_cm3": 1.6e+19, "conduction_bottom_at": "zone-boundary point k = (0.5, 0, 0)", "distance_to_the_next_conduction_band_eV": 0.35, "hole_mass_mₑ": 0.47, "hole_masses_by_direction_mₑ": {"at 7° from c": 0.22, "at 7° from the normal to the bc plane": 0.97, "along b": 1.1}, "hole_density_of_states_mass_mₑ": 0.93, "effective_density_of_valence_states_at_300_K_per_cm3": 2.2e+19, "valence_top_at": "Γ", "distance_to_the_next_valence_band_eV": 0.38}, "ground_state": {"method": "r²SCAN", "program": "dft", "energy_above_hull_meV_per_atom": 72, "magnetic_order": "none"}, "notes_on_the_results": {"notes": ["The remaining notes are on the crystal's structure and ground state.", "The crystal lies 72 meV per atom above another structure of this formula, one from the Materials Project in space group P-3m1.", "At its size, the gap in r²SCAN is typically 20 to 40% too narrow, by our tests, and can be under half the real one."]}, "run_times": {"this_property": ["r²SCAN single point with band energies (6 atoms, 168 k-points, bands at 104 k-points): 14 s on 4 vCPUs (AMD EPYC).", "r²SCAN single point with band energies, 4 runs (6 atoms, 168 k-points): from 7 s (bands at 298 k-points) to 10 s (bands at 320 k-points) on 16 vCPUs (AMD EPYC), summing to 36 s.", "BoltzTraP2, band interpolation and Boltzmann transport (6 atoms, 4 bands, 629 irreducible k-points): 8 s on 4 vCPUs (Intel Xeon).", "Together these used 11 vCPU-minutes."]}}